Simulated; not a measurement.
{"formula": "Ti4VBi2", "space_group": "I4/mcm", "property": "Bader charges", "method": {"name": "r²SCAN, with Bader's analysis of the density", "program": "our DFT code", "known_error": "In our tests on over 100 crystals, our DFT code's and VASP's mean charges of an element differed by 0.01 e in the median, and by about 0.3 e at most, in perchlorates, where our DFT code's match a calculation with all the electrons."}, "notes": ["A Bader charge is not an oxidation state: in a salt it's usually smaller, and in an alloy it also counts how the atoms share the space.", "Our own script averages the atoms' charges, and gives any maximum of the density on a bond between two like atoms of a non-metal or metalloid to those atoms.", "Electrons between the atoms, as in an electride, count as an atom's unless the density has a maximum there.", "The values leave out spin–orbit coupling."], "structure": {"cell": {"a": 10.557, "c": 5.152}, "sites": [["Ti", "16k", 0.0801, 0.195, 0], ["V", "4a", 0, 0, 0.25], ["Bi", "8h", 0.1416, 0.6416, 0]], "relaxed_in": "r²SCAN", "starting_structure": "a calculated one, made by putting other elements into a structure from the Materials Project or the Crystallography Open Database and relaxing it with the learned potential PET-OMat"}, "values": {"mean_charges_e": {"Ti": 0.97, "V": -1.44, "Bi": -1.21}, "mean_basin_volumes_Å3": {"Ti": 13.2, "V": 19.0, "Bi": 35.8}}, "ground_state": {"method": "r²SCAN", "program": "our DFT code", "energy_above_hull_meV_per_atom": 0, "magnetic_order": "none"}, "run_times": {"this_property": ["Our DFT code, r²SCAN single point with Bader charges (14 atoms, 320 k-points): 80 s on 4 vCPUs (AMD EPYC)."]}}